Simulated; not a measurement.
{"material": "amorphous Ta₈₃Ba₁₇ oxide", "family": "optical oxide films and glasses", "design": {"base": "Ta", "second": "Ba", "second_percent": 17, "third": null, "third_percent": 0, "fourth": null, "fourth_percent": 0}, "nominal_atomic_percent": {"Ba": 5.24, "O": 69.18, "Ta": 25.58}, "method": "One cell of this glass, which learned potentials quenched from the melt and DFT then relaxed. One cell's values scatter about the glass's. Springs kept the hot anions from pairing. So fast a quench leaves more disorder than a real glass has, and the composition may really crystallise or unmix. VASP then calculated the cells in r²SCAN+rVV10 at one k-point, without spin. A cell counts as relaxed if no force is over 0.15 eV/Å. A learned potential proposes how the ions follow a strain or a field, and directions in which it slides are pinned. That can leave one cell's modulus a fifth too high. The moduli are Voigt's averages, an upper bound. Neighbours are counted within 1.32 times the cation's usual distance to its three nearest anions, and their means are over the cations. The mean bond length averages each kind of bond's median. The formation energy is from the elements' crystals and molecules, whose runs had their own cutoff and k-meshes, with no correction. The electrons' responses are plain r²SCAN's. The spectrum is of independent electrons on a finer mesh, with the empty bands raised by HSE06's shift. Tauc's line is fitted where α is 30,000 to 200,000 per cm, and no gap is given where it ends well below the cells' lowest transitions. The index is at 633 nm, from ε∞ in a finite field, with that spectrum's dispersion.", "check_against_measurements": {"summary": "Against measurements on dense films and bulk glasses of oxides and oxynitrides, this method's mean error, and its root-mean-square error in a change, were: density 1% low and 5% (45 cases); Young's modulus 18% low and 21% (29 cases); index 1% high and 3% (34 cases); dielectric constant κ 3% low and 37% (76 cases); Tauc gap 13% low and 23% (31 cases, and 1 with no value). Over amorphous materials of all sorts, they were 1% high and 2% for 50 bond lengths, and 1% high and 13% for 53 coordination numbers. No formation energy or thermal conductivity was compared.", "properties": {"density": {"bar": "met", "least_change_taken_as_resolved": "12%"}, "Young's modulus": {"bar": "missed, with an error in a change of 21% (23% among films), against a bar of 11% and 64% for predicting no change", "least_change_taken_as_resolved": "26%"}, "refractive index": {"bar": "missed, with an error in a change of 4.1% among films, against a bar of 3.5% and 19% for predicting no change", "least_change_taken_as_resolved": "7%"}, "dielectric constant κ": {"bar": "missed, with an error in a change of 37% (45% among films), against a bar of 15% and 90% for predicting no change", "least_change_taken_as_resolved": "57%"}, "Tauc gap": {"bar": "missed, with an error in a change of 23%, against a bar of 9% and 39% for predicting no change", "least_change_taken_as_resolved": "26%"}, "mean bond length": {"bar": "missed, with an error in a change of 2.7% among films, against a bar of 2% and 22% for predicting no change", "least_change_taken_as_resolved": "4%"}, "mean coordination number": {"bar": "missed, with an error in a change of 13% (15% among films), against a bar of 10% and 69% for predicting no change", "least_change_taken_as_resolved": "17%"}}}, "atoms_in_the_cell": {"Ba": 5, "O": 70, "Ta": 26}, "density_g_per_cm3": 6.919, "youngs_modulus_gpa": 73.405, "mean_coordination": 5.935, "mean_bond_length_angstrom": 2.144, "formation_energy_ev_per_atom": -3.094, "bulk_modulus_gpa": 58.249, "shear_modulus_gpa": 28.452, "failures": [], "structure_from_the_learned_potential": {"cubic_cell_side_angstrom": 11.645, "positions_angstrom": {"Ba": [[7.794, 6.925, 10.603], [6.675, 1.625, 11.32], [2.382, 2.228, 2.942], [8.401, 5.875, 5.137], [10.429, 10.94, 9.195]], "O": [[5.07, 3.455, 10.03], [3.838, 9.647, 9.586], [0.621, 4.39, 2.211], [4.437, 10.049, 3.556], [2.784, 8.204, 4.428], [2.217, 6.562, 2.088], [10.249, 3.693, 0.409], [7.425, 0.688, 3.92], [10.239, 3.078, 8.155], [5.676, 6.881, 4.869], [7.964, 3.941, 11.408], [9.387, 8.407, 5.895], [10.491, 6.522, 3.632], [7.655, 3.233, 8.977], [10.592, 4.766, 5.781], [2.874, 11.523, 11.254], [7.634, 10.983, 0.058], [9.02, 10.794, 6.447], [3.035, 7.206, 10.947], [6.813, 9.275, 5.104], [2.491, 3.341, 0.306], [3.522, 5.813, 5.845], [0.411, 9.371, 3.997], [5.667, 5.79, 0.547], [5.48, 7.242, 9.638], [2.725, 1.736, 9.378], [11.549, 11.475, 11.564], [4.557, 7.46, 2.706], [9.558, 1.488, 10.652], [9.807, 11.407, 1.717], [8.641, 9.13, 8.696], [4.503, 5.212, 8.023], [9.734, 4.067, 3.173], [6.63, 4.898, 6.844], [9.063, 5.973, 1.312], [1.786, 11.375, 2.312], [7.261, 1.072, 6.67], [0.777, 5.808, 11.522], [9.593, 5.373, 9.668], [0.32, 2.057, 1.209], [8.824, 8.608, 0.742], [1.497, 11.008, 8.637], [1.18, 9.106, 11.12], [3.489, 11.542, 7.29], [0.054, 10.254, 6.431], [5.123, 0.424, 9.144], [5.026, 0.508, 5.26], [2.46, 4.619, 9.334], [8.68, 2.09, 1.598], [4.935, 1.134, 2.357], [7.036, 4.484, 2.681], [1.386, 5.684, 4.419], [4.184, 4.958, 3.146], [0.021, 3.391, 10.214], [2.181, 9.093, 1.711], [10.077, 11.483, 4.355], [11.414, 7.812, 1.272], [7.069, 7.423, 7.14], [0.438, 3.036, 4.636], [2.186, 6.99, 8.246], [7.105, 7.34, 2.758], [6.701, 10.125, 2.559], [6.369, 10.372, 7.407], [0.634, 1.394, 6.792], [4.38, 7.961, 7.352], [9.669, 2.221, 5.681], [9.438, 9.098, 3.235], [1.21, 4.181, 7.059], [2.21, 11.212, 4.945], [5.192, 2.389, 7.398]], "Ta": [[8.641, 0.744, 5.378], [2.219, 9.821, 3.581], [7.888, 9.157, 7.045], [3.004, 6.386, 3.822], [5.383, 6.559, 6.697], [9.595, 3.632, 9.981], [10.3, 1.348, 0.74], [3.834, 7.813, 9.302], [3.305, 11.455, 9.325], [5.634, 0.013, 3.555], [3.219, 3.267, 10.228], [8.36, 10.235, 1.51], [2.562, 5.377, 7.491], [5.916, 8.562, 3.664], [1.49, 11.436, 6.715], [10.409, 9.745, 4.928], [11.212, 3.163, 6.566], [5.708, 5.857, 2.293], [6.045, 3.749, 8.239], [5.525, 0.38, 7.152], [11.437, 4.659, 3.885], [8.576, 4.057, 1.603], [1.608, 7.438, 0.529], [9.874, 7.484, 2.147], [0.558, 3.979, 0.272], [1.486, 10.669, 0.517]]}}, "structure_relaxed_by_dft": {"cubic_cell_side_angstrom": 11.604, "positions_angstrom": {"Ba": [[7.877, 6.868, 10.54], [6.706, 1.616, 11.193], [2.362, 2.211, 3.006], [8.321, 5.78, 5.084], [10.356, 10.844, 9.177]], "O": [[5.04, 3.42, 10.003], [3.799, 9.595, 9.616], [0.652, 4.372, 2.242], [4.387, 10.062, 3.469], [2.833, 8.198, 4.413], [2.231, 6.557, 2.13], [10.245, 3.644, 0.434], [7.408, 0.688, 3.894], [10.211, 2.974, 8.146], [5.348, 6.921, 4.754], [8.008, 3.944, 11.327], [9.323, 8.344, 5.843], [10.452, 6.531, 3.662], [7.613, 3.305, 8.891], [10.53, 4.774, 5.775], [2.854, 11.519, 11.233], [7.733, 10.965, 0.008], [8.96, 10.728, 6.427], [3.084, 7.116, 10.944], [6.745, 9.208, 5.034], [2.512, 3.296, 0.363], [3.483, 5.718, 5.885], [0.397, 9.301, 3.975], [5.737, 5.683, 0.455], [5.577, 7.344, 9.66], [2.696, 1.715, 9.309], [11.472, 11.423, 11.51], [4.548, 7.448, 2.524], [9.513, 1.493, 10.601], [9.804, 11.384, 1.78], [8.563, 9.012, 8.64], [4.475, 5.31, 8.116], [9.734, 4.08, 3.149], [6.45, 4.855, 6.705], [9.068, 5.958, 1.303], [1.753, 11.343, 2.311], [7.229, 1.065, 6.669], [0.776, 5.778, 11.51], [9.698, 5.347, 9.592], [0.334, 2.021, 1.252], [8.836, 8.588, 0.726], [1.475, 10.944, 8.626], [1.194, 9.055, 11.085], [3.463, 11.488, 7.266], [0.048, 10.166, 6.431], [5.111, 0.398, 9.114], [4.997, 0.531, 5.22], [2.442, 4.606, 9.37], [8.628, 2.077, 1.59], [4.921, 1.191, 2.32], [7.04, 4.497, 2.697], [1.426, 5.712, 4.427], [4.204, 4.929, 3.097], [0.085, 3.325, 10.213], [2.195, 9.073, 1.699], [10.073, 11.456, 4.381], [11.417, 7.798, 1.313], [7.006, 7.346, 6.982], [0.448, 3.064, 4.664], [2.138, 7.015, 8.261], [7.074, 7.312, 2.74], [6.66, 10.126, 2.495], [6.312, 10.312, 7.342], [0.612, 1.378, 6.752], [4.349, 7.949, 7.358], [9.592, 2.26, 5.645], [9.378, 9.098, 3.22], [1.124, 4.209, 7.119], [2.187, 11.169, 4.928], [5.131, 2.39, 7.379]], "Ta": [[8.609, 0.747, 5.357], [2.194, 9.789, 3.559], [7.821, 9.099, 6.979], [3.092, 6.376, 3.845], [5.285, 6.533, 6.624], [9.624, 3.607, 9.942], [10.273, 1.336, 0.736], [3.886, 7.766, 9.312], [3.276, 11.401, 9.309], [5.605, 0.046, 3.509], [3.195, 3.215, 10.223], [8.364, 10.212, 1.514], [2.494, 5.381, 7.562], [5.832, 8.563, 3.571], [1.477, 11.376, 6.705], [10.371, 9.693, 4.934], [11.167, 3.146, 6.538], [5.702, 5.837, 2.203], [5.966, 3.776, 8.211], [5.485, 0.385, 7.125], [11.427, 4.722, 3.915], [8.571, 4.036, 1.605], [1.637, 7.388, 0.546], [9.849, 7.477, 2.146], [0.593, 3.943, 0.324], [1.468, 10.631, 0.518]]}}, "run_times": ["melt and quench on the learned potential PET-MAD-S 1.6 (with VASP's single points, to correct its pressure), 6 runs (101 to 103 atoms): 9,296 to 19,247 s each on 4 vCPUs (AMD EPYC).", "r²SCAN+rVV10 relaxation in VASP, 6 runs (101 to 103 atoms): 757 to 4,687 s each on 16 vCPUs (AMD EPYC, Intel Xeon).", "r²SCAN response to a field in VASP, 4 runs (101 to 103 atoms): 2,161 to 4,337 s each on 16 vCPUs (AMD EPYC).", "r²SCAN+rVV10 force constants in VASP, 4 runs (101 to 103 atoms): 706 to 1,718 s each on 16 vCPUs (AMD EPYC, Intel Xeon).", "r²SCAN+rVV10 elastic constants in VASP, 5 runs (101 to 103 atoms): 1,154 to 2,256 s each on 16 vCPUs (AMD EPYC, Intel Xeon).", "HSE06 levels in VASP, 4 runs (101 to 103 atoms): 360 to 554 s each on 16 vCPUs (AMD EPYC, Intel Xeon).", "r²SCAN optical spectrum in VASP, 4 runs (101 to 103 atoms): 824 to 1,915 s each on 16 vCPUs (AMD EPYC, Intel Xeon).", "r²SCAN response to a field in VASP (again, by damped steps, as the Born charges had missed their sum rule) (101 atoms): 3,526 s on 16 vCPUs (AMD EPYC).", "r²SCAN+rVV10 elastic constants in VASP, with no result: 1,569 s on 16 vCPUs (Intel Xeon)."]}